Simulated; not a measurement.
{"formula": "Cr", "space_group": "Im-3m", "property": "phonon-limited electrical resistivity", "method": {"name": "An attempt at harmonic phonons and their coupling to each spin's electrons by linear response in PBEsol, without spin–orbit coupling", "program": "dft", "known_error": "It leaves out magnons and disorder of the spins, and in our tests it gave 0.24 to 0.79 times the measured resistivities of seven magnets that are ordered at 300 K, and Fe's current a polarisation of 21%, against 77% measured in a film (arXiv:2412.20531)."}, "notes": ["It's in PBEsol since the DFT code's linear response in r²SCAN doesn't take magnets.", "The remaining notes are on the crystal's structure and ground state.", "r²SCAN can give a metal moments that are too large, or that the real one lacks, and can choose the wrong order.", "r²SCAN's large moments on Cr made several metals' volumes over 5% too large in our tests."], "caution": "The crystal's structure or ground state is in some doubt; see the notes after the results.", "structure": {"cell": {"a": 2.961}, "sites": [["Cr", "2a", 0, 0, 0]], "relaxed_in": "r²SCAN", "starting_structure": "a measured one from the Crystallography Open Database"}, "values": {"resistivity_300K_microohm_cm": null}, "measured": ["The measured Néel temperature is 311 K, on a single crystal (quoted by Osquiguil et al., arXiv:1212.1408, 2012).", "The measured resistivity is 12.5 μΩ cm, at 293 K (quoted by Wikipedia).", "A measured resistivity includes scattering by defects, and in a magnet by spins."], "ground_state": {"method": "r²SCAN", "program": "dft", "energy_above_hull_meV_per_atom": 0, "magnetic_order": "antiferromagnetic"}, "notes_on_the_results": {"notes": ["No value is given. PBEsol loses its moments, so the response would be of another state than the ground state's.", "The remaining notes are on the crystal's structure and ground state.", "Its volume ends 8% larger than in the measured structure from which it began, which is beyond the usual error.", "Learned potentials relaxed some other structures of this formula and put them higher, and DFT didn't calculate them, so one may still be lower."]}, "run_times": {"this_property": ["PBEsol single point (2 atoms, 500 k-points, spin-polarised): 2 s on 4 vCPUs (Intel Xeon).", "PBEsol relaxation, 3 runs (2 atoms): from 7 s (9,826 k-points, 3 steps) to 8 s (9,826 k-points, spin-polarised, 2 steps) on 4 vCPUs, summing to 23 s.", "Together these used 1.7 vCPU-minutes."]}}